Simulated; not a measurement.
{"film": "amorphous In₂O₃", "defect": "an oxygen vacancy", "method": "Plane-wave PAW DFT in VASP 6.6.1, with the potentials In_d, Ga_d_GW, Zn, O and H, at 450 eV, in a periodic amorphous cell of about 72 metal atoms, made self-consistent at the one k-point (¼, ¼, ¼). Each run begins with a rough one in PBEsol, which in a charged cell gives a BRMIX warning, as it starts from neutral atoms. Every run is a single point at a structure that r²SCAN relaxed in our DFT code, in a cell that a learned potential had quenched. A defect's structure is a minimum from a search about one site. It needn't be the lowest there, nor its charge the stable one. The cell has one defect for about 100 O, and a uniform background cancels any charge. Its O are matched to the perfect film's by the least movement, which also names any vacant site, and a distance from the defect is from the nearest of that site and its H. r²SCAN and LAK are meta-GGAs, and HSE06 is a screened hybrid. A quadrupole coupling, as NMR sees it, is C_Q = eQV_zz/h, where V_zz is the largest principal value in size of the electric field gradient at the nucleus, with the atoms at rest and no spin. η is that tensor's asymmetry, from 0 to 1, and near 1 the sign of C_Q means little. Q is 2.85783 for ²H, −25.58 for ¹⁷O, 772 for ¹¹⁵In, 107 for ⁷¹Ga and 122 for ⁶⁷Zn, in mb (Pyykkö, Mol. Phys. 116, 1328, 2018), the last good to 8%. The cores are frozen, so their polarisation is left out. The atoms described are any H, any hydroxyl's O, the nearest metal to any H on metal and, where electrons are trapped, the nearby metal or pair of metals whose spheres gain most s electrons in r²SCAN. Beside an H, those must also match the metals that hold the electrons in our DFT code. If that leaves no O or no metal, the most changed one is added, which is that within 4 Å whose 1s level the defect moves most, up or down. In, Ga and Zn count as bonded to O within 2.65, 2.35 and 2.5 Å, and to H within 2.45, 2.2 and 2.25, and H to O within 1.3.", "film's_making": "The film is modelled by 7 cubic, periodic and stoichiometric cells of 180 atoms, with no surface and no hydrogen of their own. A learned potential cooled each from a melt, at 30 K/ps from 1,900 to 700 K, at no pressure. Most compositions were cooled more slowly, but those like this one then tend to crystallise. 5 more of this film's cells were dropped for beginning to crystallise. r²SCAN relaxed the cells to zero pressure, though a cube keeps a shear stress of about 1 GPa, and aged them: it put a vacancy (neutral, and +2) or a proton at each O, or a hydride beside each metal atom, relaxed, undid that and relaxed again, and kept any form that was over 0.04 eV lower with no O–O or metal–metal bond. A wider search can still find lower ones. A sputtered or ALD film isn't made so, and its structure may differ.", "known_errors": "Against PySCF's r²SCAN with all electrons in 11 small molecules, the gradients at In, Ga and Zn were on average 10 to 12% too small with the usual potentials, and 2 to 4% with semicore ones, which free the next s and p shells. With either they were about 4% too small at O, and 3% too large at H. In four cells of amorphous InGaZnO₄, semicore potentials raised In's by 10%, Ga's by 9% and Zn's by 4%. No value here is corrected for that. In five defects' cells with the usual potentials, a cutoff of 600 eV or four k-points moved an element's in r²SCAN by under 1% on average. No larger cell was tried, and no second code has repeated a film.", "lab_check": "Against seven measured couplings of Zn, Ga and O in crystalline oxides and hydroxides, r²SCAN's median miss was 20%, which misses our bar of 15%, LAK's 20% and HSE06's 18%. r²SCAN's were 20 to 26% too small at three Ga, 43% at the one Zn, and up to 17% too large at three O. With semicore potentials, which we tried afterwards, its median miss was 18%. We found none at In or H, or in a film.", "series": "Quadrupole couplings: oxygen vacancies in amorphous In₂O₃", "cell": {"name": "cell 7, site 157", "atoms_with_no_defect": "In72 O108", "side_Å": 13.59, "film's_density_g/cm³": 6.77}, "charge": "0", "metals_about_the_vacant_site_in_the_perfect_film": "In3", "atoms_within_4_Å_of_the_defect_or_described_below,_by_their_numbers_in_this_cell,_xyz_in_Å": "the vacant site: 0.00 0.00 0.00; In 24: 1.02 -1.09 -1.10; O 83: -0.58 1.70 -0.62; In 25: -0.63 -1.56 1.12; In 50: 0.29 1.99 1.18; In 35: -2.18 0.55 -1.07; O 81: -2.49 -0.87 0.34; O 148: 1.73 -1.60 1.36; O 96: 1.04 0.52 -2.70; O 128: -0.84 1.12 2.68; O 79: 2.10 1.40 2.02; In 56: 0.67 2.56 -2.10; O 103: 1.68 3.10 -0.25; O 173: -1.93 0.16 -3.09; O 163: -0.79 -3.55 0.37; O 139: 0.12 -2.42 -2.75; O 144: -0.60 -2.00 3.17; O 167: 2.77 -1.66 -2.10", "about_this_form": ["In r²SCAN this form's highest filled level lies over the conduction edge or within 0.3 eV of it, so in a larger cell the band may take its electrons.", "The film doesn't go back once this defect is undone, so its changes include a lasting rearrangement."], "nuclei": [{"nucleus": "¹⁷O of atom 96", "is": "the most changed O within 4 Å", "neighbours_(and_how_many_O_each_metal_has)": "In at 2.15 Å (5 O), In at 2.16 Å (5 O), In at 2.27 Å (4 O), In at 2.33 Å (6 O)", "from_the_defect_Å": 2.94, "in_the_perfect_film": "In at 2.07 Å (5 O), In at 2.08 Å (5 O), In at 2.22 Å (6 O)", "moved_from_there_Å": 0.4, "in_the_perfect_film_in_r²SCAN": {"C_Q_MHz": 5.46, "η": 0.72}, "C_Q_MHz": {"r²SCAN": -1.86, "LAK": -1.75, "HSE06": -2.07}, "η": {"r²SCAN": 0.27, "LAK": 0.25, "HSE06": 0.15}}, {"nucleus": "¹¹⁵In of atom 24", "is": "a metal with a share of the trapped electrons", "neighbours": "O at 2.09, 2.27, 2.30 and 2.61 Å; nearest metal In at 2.80 Å", "from_the_defect_Å": 1.85, "in_the_perfect_film": "O at 2.04, 2.04, 2.05 and 2.12 Å; nearest metal In at 3.21 Å", "moved_from_there_Å": 2.57, "s_electrons_gained_in_r²SCAN": 0.17, "in_the_perfect_film_in_r²SCAN": {"C_Q_MHz": 259, "η": 0.79}, "C_Q_MHz": {"r²SCAN": -446, "LAK": -456, "HSE06": -476}, "η": {"r²SCAN": 0.28, "LAK": 0.26, "HSE06": 0.27}}], "other_atoms_within_4_Å": {"columns": "the atom (and its neighbours), its distance from the defect in Å, C_Q in MHz in the perfect film in r²SCAN, the same here in r²SCAN, LAK and HSE06, and η here in r²SCAN", "rows": ["O 83 (In3, was In4) 1.90 1.48 4.93 4.51 5.32 0.16", "In 25 (4 O) 2.02 -280 -178 -178 -187 0.48", "In 50 (5 O, was 6 O) 2.33 93 205 204 218 0.96", "In 35 (4 O, was 5 O) 2.49 170 -137 -136 -149 0.53", "O 81 (In3) 2.67 4.75 5.81 5.32 6.10 0.31", "O 148 (In4, was In3) 2.72 4.33 4.01 3.65 4.23 0.39", "O 128 (In3) 3.03 4.30 4.00 3.65 4.29 0.23", "O 79 (In3) 3.23 3.82 4.00 3.59 4.33 0.59", "In 56 (5 O) 3.38 191 -206 -204 -218 0.71", "O 103 (In4) 3.54 2.46 2.56 2.45 2.64 0.28", "O 173 (In4) 3.65 -2.15 1.87 1.81 1.91 0.92", "O 163 (In3) 3.66 3.47 2.63 2.39 2.83 0.49", "O 139 (In4, was In3) 3.67 5.48 -1.71 -1.60 -1.94 0.66", "O 144 (In4) 3.80 -2.77 -2.75 2.55 2.90 1.00", "O 167 (In3) 3.85 6.21 3.81 3.54 3.90 0.53"]}, "run_times": ["r²SCAN ground state, with core levels and field gradients, in VASP, 2 runs (179 to 180 atoms): 506 to 759 s each on 16 vCPUs (AMD EPYC, Intel Xeon).", "LAK ground state, with core levels and field gradients, in VASP (179 atoms): 850 s on 16 vCPUs (AMD EPYC).", "HSE06 ground state, with core levels and field gradients, in VASP (179 atoms): 2,418 s on 16 vCPUs (Intel Xeon)."]}